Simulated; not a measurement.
{"property": "binding energies and charge levels of a defect pair", "host": "zinc-blende CdTe", "formula": "CdTe", "space_group": "F-43m", "defect": "In on a site of Cd next to a vacancy of Te", "symbol": "In_Cd–v_Te", "method": "The defects' values and the gaps are calculated by DFT, and not measured. The main ones are the hybrid HSE06's, with r²SCAN's beside them where those were obtained. The program is the DFT code, a plane-wave PAW code, at 420 eV, with one mean-value k-point in each supercell. In every functional the cell is held at r²SCAN's lattice, and the host's sites and the distances between them are r²SCAN's. At each charge r²SCAN relaxed many starts in the small cell (sites, bonds made or broken, spins and random moves), and the best of those in the main cell. HSE06 then relaxed the best few at the charges that might be stable, with further starts where a carrier might settle on one atom. Charged cells have Kumagai and Oba's correction (Phys. Rev. B 89, 195205), by our own code, with the static permittivity. Band edges are the perfect crystal's in the same functional, a hybrid's from a coarse mesh plus r²SCAN's change to a fine one, and they aren't shifted to the measured gap. As a check of the size, r²SCAN's lowest structures were relaxed again in the large cell. There is no spin–orbit coupling, dispersion term or vibrational energy. Each run's spin is collinear and fixed. Open shells with no net spin were tried only on dangling bonds in a covalent crystal, or where some moments had turned over by themselves. Holes on separate anions were mostly tried only with parallel spins, so their net spin is undecided.", "known_error": "Against 60 measured levels of pairs, most of them in Si and none a deep one in an oxide, this method's HSE06 missed by 0.09 eV on average and by at most 0.42, so close levels or spins may be in the wrong order, and 14 of the 60 came out metastable or at or beyond a band's edge. Against 18 measured binding energies HSE06 missed by 0.21 eV on average and by at most 0.74, nearly always binding too strongly. Other functionals' values weren't checked against measurements. Levels in wide-gap oxides and nitrides are probably less sure, since they move with the share of exact exchange. The large cell moved about 95% of r²SCAN's levels and bindings by 0.09 eV or less, though it tends to move a layered host's further. Searching 61 defects again, with three times the random moves, found a lower state in HSE06 for 5 of them, by 0.2 to 0.5 eV, and at 7 of 183 stable charges.", "definitions": "The two parts are nearest neighbours of their kinds of site, and an interstitial lies beside its partner or on an atom beside it. A binding energy is the separate parts' energy less the pair's, so it's positive where they attract. At a fixed charge the parts share it in the cheapest way that their counted states allow, which may leave a hole (h⁺) or an electron (e⁻) to the crystal. At a given Fermi level each has its own stable charge, and electrons come and go at that level. A neutral defect is the lowest of its neutral state and its charged ones with their carriers given to the crystal, at the band's edge or self-trapped. Each charge has the lowest sites, shape and spin that were found for it, so a level may join states on unlike sites. Levels are thermodynamic. Stable charges, structures and unlabelled values are HSE06's. A level at or just beyond an edge is of a localised state, and may lie inside the real gap, above all where HSE06's is too narrow. Another functional's values are for the same charges, from its own valence band, and may lie outside its own gap. They're left out where no such state was obtained in it, or its lowest isn't counted. A state isn't counted if a carrier has over 30% of its weight spread on the far half of the atoms, so shallow, hydrogen-like levels are missing, and such a donor or acceptor shows as charged across the gap. Nor is one in which the host breaks down at an extreme charge, by joining its anions with more holes than the parts bring or by further atoms leaving their sites, though most that have a milder charge's shape do count, as do most pairs with v_O at +2. Such states weren't searched in full. A state's energy is its cell's less the perfect cell's, with its electrons exchanged at the valence band's top and no reservoir for its atoms. Its nearest atoms are in Å from its middle. An atom's moment is the spin in its share of the cell, which can be a neighbour's dangling bond's. A small v is a vacancy.", "notes_with_values_in_HSE06_unless_they_name_another_method": [], "band_gap_eV": {"HSE06": 1.51, "r2SCAN": 1.17}, "binding_energies": {"at_fixed_charge": [{"reaction": "In_Cd(+1) + v_Te(+2) → In_Cd–v_Te(+3)", "binding_eV": {"HSE06": -0.92, "r2SCAN": -0.89, "r2SCAN_in_the_large_cell": -0.89}}, {"reaction": "In_Cd(+1) + v_Te(0) → In_Cd–v_Te(+1)", "binding_eV": {"HSE06": 0.62, "r2SCAN": 0.53, "r2SCAN_in_the_large_cell": 0.53}}, {"reaction": "In_Cd(+1) + v_Te(0) + 2 e⁻ → In_Cd–v_Te(-1)", "binding_eV": {"HSE06": 0.73}}], "by_fermi_level_in_HSE06": [{"fermi_level": "the valence band's top", "reaction": "In_Cd(+1) + v_Te(+2) → In_Cd–v_Te(+3)", "binding_eV": {"HSE06": -0.92}}, {"fermi_level": "mid-gap", "reaction": "In_Cd(+1) + v_Te(+2) + 2 e⁻ → In_Cd–v_Te(+1)", "binding_eV": {"HSE06": -0.13}}, {"fermi_level": "the conduction band's bottom", "reaction": "In_Cd(+1) + v_Te(0) + 2 e⁻ → In_Cd–v_Te(-1)", "binding_eV": {"HSE06": 0.73}}], "between_neutral_defects_in_HSE06": {"binding_eV": {"HSE06": 0.62}, "with_their_carriers_in_the_crystal": ["In_Cd–v_Te(+1)", "In_Cd(+1)"]}}, "stable_charges_in_HSE06": [3, 1, -1], "charge_transition_levels": [{"transition": "(+3/+1)", "above_valence_band_eV": {"HSE06": 0.36, "r2SCAN": 0.07, "r2SCAN_in_the_large_cell": 0.07}, "below_conduction_band_in_HSE06_eV": 1.15}, {"transition": "(+1/-1)", "above_valence_band_eV": {"HSE06": 1.46, "r2SCAN": 1.11, "r2SCAN_in_the_large_cell": 1.12}, "below_conduction_band_in_HSE06_eV": 0.05}], "levels_of_metastable_charges_between": [{"transition": "(+3/+2)", "above_valence_band_eV": {"HSE06": 0.46, "r2SCAN": 0.14}, "below_conduction_band_in_HSE06_eV": 1.05}, {"transition": "(+2/+1)", "above_valence_band_eV": {"HSE06": 0.26, "r2SCAN": 0.0}, "below_conduction_band_in_HSE06_eV": 1.26}, {"transition": "(0/-1)", "above_valence_band_eV": {"HSE06": 1.17, "r2SCAN": 0.9}, "below_conduction_band_in_HSE06_eV": 0.35}], "parts_alone": {"In_Cd": {"stable_charges_in_HSE06": [1], "charge_transition_levels": []}, "v_Te": {"stable_charges_in_HSE06": [2, 0], "charge_transition_levels": [{"transition": "(+2/0)", "above_valence_band_eV": {"HSE06": 1.13, "r2SCAN": 0.78, "r2SCAN_in_the_large_cell": 0.78}, "below_conduction_band_in_HSE06_eV": 0.38}], "levels_of_metastable_charges_between": [{"transition": "(+1/0)", "above_valence_band_eV": {"HSE06": 0.62, "r2SCAN": 0.27, "r2SCAN_in_the_large_cell": 0.27}, "below_conduction_band_in_HSE06_eV": 0.89}]}}, "states": [{"method": "HSE06", "charge": 3, "stable_for_fermi_levels_eV": [0.0, 0.36], "net_spin_μB": 0, "structure": "One In lies 0.81 Å from a 4-fold site of Cd, with 3 Te at 2.74 Å. A 4-fold site of Te is empty, 3.65 Å from the In.", "energy_eV": {"HSE06": 9641.661}, "of_which_Kumagai_Oba_correction_eV": 0.66, "nearest_atoms": ["In -1.05 -1.05 -1.05", "Te 1.08 -2.27 -2.27", "Te -2.27 1.08 -2.27", "Te -2.27 -2.27 1.08", "Cd -0.98 3.12 3.12", "Cd 3.12 3.12 -0.98", "Cd 3.12 -0.98 3.12"]}, {"method": "HSE06", "charge": 2, "stable_for_fermi_levels_eV": null, "net_spin_μB": 1, "structure": "One In lies on a 4-fold site of Cd, with 3 Te at 2.88 Å. A 4-fold site of Te is empty, 2.72 Å from the In. Its largest moments, in μB, are 0.49 on In, 0.12 on Te, 0.12 on Te and 0.11 on Te.", "energy_eV": {"HSE06": 9642.126}, "of_which_Kumagai_Oba_correction_eV": 0.25}, {"method": "HSE06", "charge": 1, "stable_for_fermi_levels_eV": [0.36, 1.46], "net_spin_μB": 0, "structure": "One In lies 0.92 Å from a 4-fold site of Cd, with 3 Te at 3.11 Å. A 4-fold site of Te is empty, 1.92 Å from the In.", "energy_eV": {"HSE06": 9642.383}, "of_which_Kumagai_Oba_correction_eV": 0.031, "nearest_atoms": ["In 0.55 0.56 -0.56", "Te -0.46 2.64 -2.64", "Te 2.64 -0.46 -2.64", "Te 2.64 2.64 0.46", "Cd -2.53 -2.53 -1.46", "Cd -2.53 1.46 2.53", "Cd 1.47 -2.54 2.54"]}, {"method": "HSE06", "charge": 0, "stable_for_fermi_levels_eV": null, "net_spin_μB": 1, "structure": "One In lies 0.69 Å from a 4-fold site of Cd, with 3 Te at 2.98 to 3.03 Å and 2 Cd at 3.55 to 3.56 Å. A 4-fold site of Te is empty, 2.16 Å from the In. Of the host's other atoms, these have drawn together: Cd–Cd from 4.64 to 3.09 Å. Its largest moments, in μB, are 0.18 on In, 0.16 on Cd and 0.16 on Cd.", "energy_eV": {"HSE06": 9644.14}, "of_which_Kumagai_Oba_correction_eV": 0}, {"method": "HSE06", "charge": -1, "stable_for_fermi_levels_eV": [1.46, 1.51], "net_spin_μB": 0, "structure": "One In lies 0.80 Å from a 4-fold site of Cd, with 3 Te at 3.10 to 3.17 Å and 2 Cd at 3.68 to 3.69 Å. A 4-fold site of Te is empty, 2.08 Å from the In. Of the host's other atoms, these have drawn together: Cd–Cd from 4.64 to 2.80 Å.", "energy_eV": {"HSE06": 9645.306}, "of_which_Kumagai_Oba_correction_eV": 0.148, "nearest_atoms": ["In 0.68 -0.56 0.56", "Cd -2.33 1.56 0.40", "Cd -2.32 -0.41 -1.58", "Te 2.62 -2.73 -0.49", "Te 2.61 0.49 2.73", "Te -0.59 -2.61 2.61", "Cd 1.29 2.50 -2.49"], "next_state_found": {"method": "HSE06", "higher_by_eV": {"HSE06": 0.12}, "net_spin_μB": 0, "structure": "One In lies 0.57 Å from a 4-fold site of Cd, with 3 Te at 3.06 to 3.08 Å and 3 Cd at 3.67 to 3.79 Å. A 4-fold site of Te is empty, 2.27 Å from the In. Of the host's other atoms, these have drawn together: Cd–Cd from 4.64 to 3.21 Å, Cd–Cd from 4.64 to 3.22 Å and Cd–Cd from 4.64 to 3.21 Å."}}], "search": {"charges_tried": [-3, -2, -1, 0, 1, 2, 3, 4, 5], "r2SCAN_relaxations_in_the_small_cell": 386, "r2SCAN_relaxations_in_the_main_cell": 44, "HSE06_relaxations": 21}, "host_crystal": {"lattice": "relaxed in r²SCAN", "primitive_cell_Å": ["3.2787 -3.2787 0.0000", "-3.2787 0.0000 -3.2787", "3.2787 3.2787 0.0000"], "atoms_Å": ["Cd 0.0000 0.0000 0.0000", "Te 1.6394 -1.6394 -1.6393"], "static_permittivity_in_r2SCAN_xx_yy_zz": [10.7, 10.7, 10.7], "supercells": {"small": {"atoms": 64, "nearest_image_Å": 13.1}, "main": {"atoms": 216, "nearest_image_Å": 19.7, "matrix": [[-3, -6, -3], [-3, 0, 3], [-3, 0, -3]], "k_point": [0.23, -0.23, -0.25]}, "large": {"atoms": 304, "nearest_image_Å": 24.1}}}, "run_times": ["search of many r²SCAN relaxations, four at a time, in the small cell, 14 runs (63 to 64 atoms): 1,905 to 6,736 s each on 16 vCPUs (AMD EPYC).", "r²SCAN relaxation, in the main cell, 46 runs: 7 to 49 s each on one H100.", "HSE06 band edges, in the primitive cell (2 atoms): 16 s on 32 vCPUs (AMD EPYC).", "r²SCAN band edges, in the primitive cell, 2 runs (2 atoms): 8 to 29 s each on 32 vCPUs (AMD EPYC).", "HSE06 relaxation, in the main cell, 22 runs: 29 to 141 s each on one H100.", "r²SCAN relaxation, in the large cell, 4 runs: 12 to 26 s each on one H100."]}